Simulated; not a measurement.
{"series": "Guests put into the same voids of amorphous TiB₂, in which only the guest changes", "guest": "W", "host": "amorphous TiB₂", "what": "One extra W atom, put in turn into each cell's roomiest void and the roomiest that lies 4.5 Å or more from that, and the lowest way that was found out of the place in which it comes to rest. That can be the site of a host atom, which it has pushed away. These are single hops, often uphill or with neighbours moving too, and not a path across the film.", "method": "Plane-wave PAW DFT in our DFT code, in neutral cells at the host's own lattice, with a Gaussian smearing of 0.1 eV and no vibrational terms. r²SCAN relaxed the atoms to about 0.025 eV/Å, and ran climbing-image elastic bands to 0.06, at the one k-point (¼, ¼, ¼) and without the program's default test that a top has only one unstable direction. Its energies are single points with a search for lower electronic states, on a shifted 2×2×2 mesh, with a smooth cutoff centred on 510 eV, and are extrapolated to no smearing. PBEsol and RPBE have the same structures, scaled to the host's volume in that functional, with no relaxation or search of their own, so a very low barrier can come out negative. They start from r²SCAN's state, or for a foreign guest from V to Ni afresh, with a moment on it.", "search": "The learned potential PET-MAD-S 1.6 let the guest fall, up to six times, to any lower state that it found within 2 Å or behind a barrier under 0.3 eV. It then pulled it in up to 16 directions until it rested in a well 2 Å or more away, and relaxed up to six of those paths. r²SCAN ran up to four of the lowest. From r²SCAN's start, another learned potential then made bands to up to 32 points around the guest, and r²SCAN ran up to three of the lowest. Where r²SCAN met a lower start, both searches proposed again from there, for up to six rounds in all. r²SCAN's lowest band from the last start that moves the guest 1.8 Å or more is given, with any that ends in a well preferred. In 1 of the voids a like guest's result pointed to a much lower path or site, so its path, or its whole structure with this guest in its place, was tried too, with more rounds from any lower start. ", "definitions": "The solution energy is the cell's with the guest, less the host's and that of an atom of the guest's element. Where the host relaxed to a lower state once the guest was taken out, that state is the reference (host_settled_by_eV). The barrier is the path's top over its start, and the top over the element is the sum of those two. Any settling of the glass along the path counts in its top and end. An element's reference is its crystal, relaxed in each functional: body-centred cubic W. A rate is (kT/h) exp(−barrier/kT), with that prefactor assumed, for a guest that is already at the start. It ignores the hop back, and so is no rate of diffusion. Neighbours lie within 0.45 Å of the sum of the two covalent radii. Charges and volumes are Bader's, and are null where the program warned of unstable basins at or beside the guest, and for Be, whose charges proved erratic. Moments are Hirshfeld's, and in a host that is otherwise no magnet a small one on the cell alone may be an artefact. atoms_near lists those within 3.6 Å of the guest, by their x, y and z from it in Å. band is at the one k-point, and gives each image's distance of the guest from its start in Å, and its energy in eV. Of the other bands, an unfinished one was usually stopped as too high, so its top is no saddle, and one to no well ends under 0.05 eV below its top. band's_warnings are the program's own codes. estimated_change_at_a_relaxed_volume_eV comes from the pressures and the bulk modulus, and isn't included in any value.", "lab_check": "This missed its check. It rests on three loose measurements of Cu's activation energy, with a mark of 25% on average. The last probably includes the energy of solution, and our mean top over the element is 58% under it. We found no value that we could use for amorphous Ta–N, Ta–Si–N, Ti–Si–N, W–N or a carbide. In 32 scored cases in metallic glasses the same barrier was on average 53% off, and too low in all. So these single hops' barriers and rates shouldn't be taken for those of long-range diffusion. No solution energy was checked.", "known_errors": "Sites differ, so in nitrides and carbides a case's mean solution energy has a standard error of about 0.24 eV (34% of its typical size), and its mean barrier one of 0.23 eV (18%). In other hosts those are 0.16 eV (26%) and 0.18 eV (16%). A missed path leaves a barrier too high, and a missed site leaves a solution energy too high and usually its barrier too low. A settling of the glass that no run exposed counts as binding, and leaves a solution energy too low. The later rounds of the search lowered the first round's top by over 0.1 eV in 161 of 791 voids. In 5% of hops the motion across the top is chiefly the host's, so the barrier of the guest's own step may differ. In 15 cases, a search twice as hard from another seed moved 90 solution energies by a mean of 0.24 eV (31% of their mean size): 22 down and 14 up by over 0.1 eV, and at worst by 2.0. It moved 88 barriers by a mean of 0.29 eV (22% of their mean size): 22 down and 24 up by over 0.1 eV, and at worst by 2.5. It moved those 15 cases' mean barriers by a mean of 0.16 eV (12% of their mean size). Going from the one k-point to the mesh moved 1309 barriers of voids and vacancies by a mean of 0.05 eV (5% of their mean size), and a 3×3×3 mesh then moved 16 voids' barriers by a mean of 0.02 eV (1% of their mean size). VASP's r²SCAN, on the same structures, differed from 23 barriers by a mean of 0.005 eV (0.5% of their mean size). The test of a top's order left 13 voids' barriers unchanged, 12 of them in metallic glasses. Three more, in trial cells of nitrides, gave no comparison, as the repeat found a lower start. No larger cell was tried.", "the_host": {"cells": "3 periodic cells with no surface, chosen from four or five for a low energy and no strong Bragg peak, though so small a cell can be partly ordered or demixed. Learned potentials quenched them from the melt (NEP89, under 1 GPa, at about 100 and 500 K/ps). The learned PET-MAD-S 1.6 annealed each briefly and kept whichever of 450 or more local disturbances, swaps of unlike atoms among them, lowered it, and r²SCAN relaxed it to about zero stress. Such a glass can still settle further, and a deposited film can be more porous, less pure or crystalline.", "atoms_in_a_cell": {"B": 80, "Ti": 40}, "in_r²SCAN_without_spin": {"density_g_cm3": 4.17, "one_cell's_rough_bulk_modulus_GPa": 210, "states_at_the_Fermi_level_per_eV_and_atom": 0.28, "mean_Bader_charges_e": {"B": -0.72, "Ti": 1.43}}}, "over_the_voids": {"solution_energy_eV": {"count": 6, "mean": {"PBEsol": -0.9, "RPBE": -0.57}, "r²SCAN's_range": [1.78], "r²SCAN's_standard_error": 0.76, "methods'_agreement_beyond_0.05_eV": {"on_each_member's_sign": {"agree": 4, "disagree": 0, "too_close_to_tell": 2}, "on_each_pair's_order": {"agree": 14, "disagree": 0, "too_close_to_tell": 1}}}, "barrier_eV": {"count": 6, "mean": {"r²SCAN": 2.78, "PBEsol": 2.73, "RPBE": 2.6}, "r²SCAN's_range": [1.23, 3.75], "r²SCAN's_standard_error": 0.42, "methods'_agreement_beyond_0.05_eV": {"on_each_member's_sign": {"agree": 6, "disagree": 0}, "on_each_pair's_order": {"agree": 13, "disagree": 1, "too_close_to_tell": 1}}}, "top_over_the_element_eV": {"count": 6, "mean": {"r²SCAN": 2.23, "PBEsol": 1.82, "RPBE": 2.03}, "r²SCAN's_range": [3.96], "r²SCAN's_standard_error": 0.54, "methods'_agreement_beyond_0.05_eV": {"on_each_member's_sign": {"agree": 6, "disagree": 0}, "on_each_pair's_order": {"agree": 15, "disagree": 0}}}}, "voids": [{"cell": 1, "doubts": ["Some of these results are doubtful; see the notes after them."], "barrier_eV": {"r²SCAN": 3.75, "PBEsol": 3.79, "RPBE": 3.53}, "end_over_start_eV": {"r²SCAN": 2.63, "PBEsol": 2.78, "RPBE": 2.5}, "log10_of_the_hop's_rate_per_s": {"100 °C": {"r²SCAN": -37.7, "PBEsol": -38.4, "RPBE": -34.7, "spread": 3.7}, "400 °C": {"r²SCAN": -14.9, "PBEsol": -15.3, "RPBE": -13.3, "spread": 2.0}}, "host_settled_by_eV": {"r²SCAN": 1.65}, "in_r²SCAN": {"start's_distance_from_the_void_Å": 0.7, "at_the_start": {"neighbours": {"B": {"count": 9, "shortest_Å": 2.22, "mean_Å": 2.33}, "Ti": {"count": 7, "shortest_Å": 2.89, "mean_Å": 3.03}}, "charge_e": 0.86, "volume_Å³": 14.1, "moment_μB": 0.0}, "host_atoms_displaced_over_1_Å_at_the_start": {"B": 3, "Ti": 1}, "rise_in_the_cell's_pressure_on_insertion_GPa": 0.28, "estimated_change_at_a_relaxed_volume_eV": {"solution_energy": -0.02, "barrier": -0.21}, "at_the_top": {"neighbours": {"B": {"count": 7, "shortest_Å": 2.17, "mean_Å": 2.44}, "Ti": {"count": 6, "shortest_Å": 2.58, "mean_Å": 2.97}}, "charge_e": 0.3, "volume_Å³": 18.7, "moment_μB": 0.0, "atoms_near": "B 0.16 1.88 -1.08; B 1.82 -0.78 -1.14; B 0.28 2.22 0.52; B 0.02 1.34 1.88; B 0.30 -0.31 2.32; Ti -0.14 -2.15 -1.42; B 2.39 -1.33 0.57; B -1.21 2.54 -0.31; Ti 0.54 0.52 -2.79; Ti -1.93 0.21 2.15; Ti 2.38 1.62 -0.44; Ti 0.42 -2.57 1.32; B -1.38 -0.83 -2.78; B 1.39 0.94 2.76; B -0.74 -1.49 2.94; B -2.43 -1.76 -1.69; B 1.74 -1.65 -2.68"}, "moving_most_across_the_top": "the guest", "at_the_end": {"neighbours": {"B": {"count": 9, "shortest_Å": 2.2, "mean_Å": 2.31}, "Ti": {"count": 7, "shortest_Å": 2.53, "mean_Å": 3.09}}, "charge_e": 0.6, "volume_Å³": 16.2, "moment_μB": 0.0}, "jump_Å": 3.43, "neighbours_left_behind": 12, "other_atoms_that_moved_over_1_Å": ["B 2.1", "B 1.9", "B 1.1"], "band": [[0.0, 0.0], [0.1, 0.88], [0.1, 1.63], [0.1, 1.47], [1.2, 3.46], [2.2, 3.85], [3.4, 2.83]], "other_bands'_tops_eV": ["3.97 (unfinished)", "5.86 (unfinished)", "5.91 (unfinished)", "6.04 (unfinished)", "7.58 (unfinished)", "8.81 (unfinished)"], "moved_with_spin": false, "rise_in_the_cell's_pressure_from_start_to_top_GPa": 1.74}, "notes_on_the_results": {"doubts": ["The host settled by 1.6 eV around this guest, so its cell is no longer quite the one that other guests met."]}}, {"cell": 1, "took_the_site_of_a_host_atom": "B", "doubts": ["Some of these results are doubtful; see the notes after them."], "solution_energy_eV": {"r²SCAN": -2.23, "PBEsol": -2.69, "RPBE": -2.13}, "barrier_eV": {"r²SCAN": 3.72, "PBEsol": 3.8, "RPBE": 3.51}, "top_over_the_element_eV": {"r²SCAN": 1.5, "PBEsol": 1.11, "RPBE": 1.37}, "end_over_start_eV": {"r²SCAN": 3.51, "PBEsol": 3.57, "RPBE": 3.29}, "log10_of_the_hop's_rate_per_s": {"100 °C": {"r²SCAN": -37.4, "PBEsol": -38.4, "RPBE": -34.5, "spread": 3.9}, "400 °C": {"r²SCAN": -14.7, "PBEsol": -15.3, "RPBE": -13.1, "spread": 2.2}}, "host_settled_by_eV": {"r²SCAN": 0.69}, "in_r²SCAN": {"start's_distance_from_the_void_Å": 1.0, "at_the_start": {"neighbours": {"B": {"count": 9, "shortest_Å": 2.18, "mean_Å": 2.4}, "Ti": {"count": 8, "shortest_Å": 2.76, "mean_Å": 3.1}}, "charge_e": 0.64, "volume_Å³": 16.1, "moment_μB": 0.0, "atoms_near": "B -0.13 -2.13 0.46; B -1.53 1.00 1.31; B 1.37 -1.76 -0.47; B -0.25 2.01 1.25; B -1.50 -0.96 -1.60; B 2.05 1.14 -0.61; B -1.73 -1.71 -0.14; B 2.42 -0.45 -0.04; Ti 0.27 2.59 -0.91; B -0.03 0.99 2.66; Ti -0.65 0.64 -2.78; Ti 1.95 1.71 1.50; Ti -3.03 0.31 -0.52; Ti -0.16 -2.64 -1.75; Ti -1.80 -0.83 2.53; Ti 2.21 -0.08 -2.41; Ti 2.07 -2.09 1.62; B -0.72 -3.04 1.73"}, "host_atoms_displaced_over_1_Å_at_the_start": {"B": 6, "Ti": 1}, "rise_in_the_cell's_pressure_on_insertion_GPa": 0.18, "estimated_change_at_a_relaxed_volume_eV": {"solution_energy": -0.01, "barrier": -0.12}, "at_the_top": {"neighbours": {"B": {"count": 8, "shortest_Å": 2.2, "mean_Å": 2.35}, "Ti": {"count": 5, "shortest_Å": 2.49, "mean_Å": 2.92}}, "charge_e": 0.67, "volume_Å³": 14.5, "moment_μB": 0.0}, "moving_most_across_the_top": "the guest", "at_the_end": {"neighbours": {"B": {"count": 11, "shortest_Å": 2.17, "mean_Å": 2.44}, "Ti": {"count": 5, "shortest_Å": 2.6, "mean_Å": 2.91}}, "charge_e": 0.77, "volume_Å³": 13.7, "moment_μB": 0.0}, "jump_Å": 1.92, "neighbours_left_behind": 7, "other_atoms_that_moved_over_1_Å": [], "band": [[0.0, 0.0], [0.0, 0.06], [0.1, 0.27], [0.3, 0.63], [0.5, 1.11], [0.8, 1.95], [1.1, 2.53], [1.3, 3.33], [1.6, 3.73], [1.9, 3.55], [1.9, 3.47]], "other_bands'_tops_eV": ["3.84", "3.97 (unfinished)", "3.97 (unfinished)", "5.29 (unfinished)"], "moved_with_spin": false, "rise_in_the_cell's_pressure_from_start_to_top_GPa": 1.29}, "notes_on_the_results": {"doubts": ["The host settled by 0.7 eV around this guest, so its cell is no longer quite the one that other guests met."]}}, {"cell": 2, "solution_energy_eV": {"PBEsol": -0.77, "RPBE": -0.38}, "barrier_eV": {"PBEsol": 2.12, "RPBE": 2.21}, "top_over_the_element_eV": {"PBEsol": 1.35, "RPBE": 1.83}, "end_over_start_eV": {"PBEsol": 1.24, "RPBE": 1.05}, "log10_of_the_hop's_rate_per_s": {"100 °C": {"r²SCAN": -18.6, "PBEsol": -15.7, "RPBE": -17.0, "spread": 2.9}, "400 °C": {"r²SCAN": -4.3, "PBEsol": -2.7, "RPBE": -3.4, "spread": 1.6}}, "in_r²SCAN": {"start's_distance_from_the_void_Å": 1.5, "at_the_start": {"neighbours": {"B": {"count": 9, "shortest_Å": 2.19, "mean_Å": 2.3}, "Ti": {"count": 6, "shortest_Å": 2.61, "mean_Å": 2.99}}, "charge_e": 0.65, "volume_Å³": 15.0, "moment_μB": 0.0, "atoms_near": "B 0.44 -2.12 0.28; B -2.04 0.31 -0.77; B 0.65 -0.16 -2.11; B -1.03 -0.67 -1.86; B 1.50 -1.26 1.18; B -1.40 1.81 -0.20; B 1.41 1.24 -1.34; B 0.26 2.27 -0.60; Ti 1.82 1.57 1.02; B -0.38 2.39 1.03; Ti -1.81 -1.98 -0.11; Ti -2.35 0.54 1.66; Ti 2.67 -0.86 -1.00; Ti -0.92 1.61 -2.47; B 1.77 -0.35 2.55; B 3.02 -0.46 1.31; B -0.03 2.13 2.64; B 1.15 1.01 3.25; B -3.58 -0.25 -0.28"}, "host_atoms_displaced_over_1_Å_at_the_start": {"B": 3}, "rise_in_the_cell's_pressure_on_insertion_GPa": 1.39, "estimated_change_at_a_relaxed_volume_eV": {"solution_energy": -0.03, "barrier": 0.02}, "at_the_top": {"neighbours": {"B": {"count": 9, "shortest_Å": 2.25, "mean_Å": 2.46}, "Ti": {"count": 6, "shortest_Å": 2.4, "mean_Å": 3.0}}, "charge_e": 0.61, "volume_Å³": 15.9, "moment_μB": 0.0, "atoms_near": "B 0.35 1.91 1.14; B 1.68 -1.56 -0.38; B 1.48 0.65 1.68; B -1.07 1.41 -1.53; B 0.02 2.31 -0.50; Ti -2.39 0.07 0.23; B 2.05 -0.76 1.02; Ti 2.18 1.07 -0.62; B -1.59 -0.15 -2.07; B 0.58 1.77 -2.06; B 0.63 -2.39 -1.26; B -1.76 -0.92 2.36; B -0.22 -1.40 2.75; Ti 0.56 -2.86 1.27; Ti -1.54 -2.35 -1.58; Ti -0.24 0.89 3.19; B 1.67 0.74 -2.83; B 3.25 -0.95 -0.26; Ti -1.87 2.68 0.96; B -0.67 -1.11 -3.26; B 1.81 2.38 2.00"}, "moving_most_across_the_top": "the guest", "at_the_end": {"neighbours": {"B": {"count": 7, "shortest_Å": 2.18, "mean_Å": 2.31}, "Ti": {"count": 7, "shortest_Å": 2.5, "mean_Å": 3.01}}, "charge_e": 0.45, "volume_Å³": 15.7, "moment_μB": 0.0, "cell's_moment_μB": 0.5}, "jump_Å": 2.21, "neighbours_left_behind": 10, "other_atoms_that_moved_over_1_Å": [], "band": [[0.0, 0.0], [0.2, 0.22], [1.0, 2.07], [1.6, 2.37], [2.2, 1.73], [2.2, 1.31], [2.2, 1.1]], "other_bands'_tops_eV": ["2.37", "3.82 (unfinished)", "5.07 (unfinished)", "5.67 (unfinished)"], "moved_with_spin": false, "rise_in_the_cell's_pressure_from_start_to_top_GPa": -0.47}}, {"cell": 2, "doubts": ["Some of these results are doubtful; see the notes after them."], "solution_energy_eV": {"r²SCAN": 0.52, "PBEsol": 0.0, "RPBE": 0.45}, "barrier_eV": {"r²SCAN": 1.23, "PBEsol": 1.19, "RPBE": 1.11}, "top_over_the_element_eV": {"r²SCAN": 1.75, "PBEsol": 1.19, "RPBE": 1.56}, "end_over_start_eV": {"r²SCAN": 0.83, "PBEsol": 0.99, "RPBE": 0.79}, "log10_of_the_hop's_rate_per_s": {"100 °C": {"r²SCAN": -3.7, "PBEsol": -3.2, "RPBE": -2.1, "spread": 1.6}, "400 °C": {"r²SCAN": 3.9, "PBEsol": 4.2, "RPBE": 4.8, "spread": 0.9}}, "host_settled_by_eV": {"r²SCAN": 0.52}, "in_r²SCAN": {"start's_distance_from_the_void_Å": 0.9, "at_the_start": {"neighbours": {"B": {"count": 10, "shortest_Å": 2.2, "mean_Å": 2.38}, "Ti": {"count": 6, "shortest_Å": 2.51, "mean_Å": 3.07}}, "charge_e": 0.73, "volume_Å³": 14.0, "moment_μB": 0.0, "atoms_near": "B 2.17 -0.21 0.29; B -0.76 1.33 -1.60; B -0.85 2.05 -0.05; B 0.56 0.25 -2.15; B 1.90 0.82 -1.05; B -0.49 1.77 1.56; B -1.20 -1.94 0.84; Ti 1.09 -2.16 0.67; B 0.36 -1.68 -1.86; B 1.38 -0.18 2.13; B -0.87 -2.36 -0.87; Ti -2.55 0.31 1.03; Ti 1.78 2.10 1.01; B -2.61 -1.75 -0.45; Ti -2.05 -0.36 -2.44; B 0.50 1.26 3.05; Ti 0.82 3.04 -1.49; B 0.83 -1.89 2.83; Ti 2.65 -1.54 -1.71; B -2.18 2.68 0.93; B 3.18 0.11 1.65"}, "host_atoms_displaced_over_1_Å_at_the_start": {"B": 2}, "rise_in_the_cell's_pressure_on_insertion_GPa": 1.12, "estimated_change_at_a_relaxed_volume_eV": {"solution_energy": 0.02, "barrier": 0.0}, "at_the_top": {"neighbours": {"B": {"count": 9, "shortest_Å": 2.18, "mean_Å": 2.41}, "Ti": {"count": 4, "shortest_Å": 2.5, "mean_Å": 2.8}}, "charge_e": 0.55, "volume_Å³": 15.1, "moment_μB": 0.0}, "moving_most_across_the_top": "the guest", "at_the_end": {"neighbours": {"B": {"count": 8, "shortest_Å": 2.16, "mean_Å": 2.4}, "Ti": {"count": 6, "shortest_Å": 2.52, "mean_Å": 3.01}}, "charge_e": 0.56, "volume_Å³": 14.9, "moment_μB": 0.0}, "jump_Å": 2.07, "neighbours_left_behind": 9, "other_atoms_that_moved_over_1_Å": [], "band": [[0.0, 0.0], [0.2, 0.19], [0.5, 0.53], [1.0], [1.4, 0.75], [1.6, 0.78], [1.9, 0.85], [2.1, 0.82]], "band's_warnings": ["neb_end_point"], "other_bands'_tops_eV": ["1.04", "3.51 (unfinished)"], "moved_with_spin": false, "rise_in_the_cell's_pressure_from_start_to_top_GPa": 0.09}, "notes_on_the_results": {"doubts": ["The host settled by 0.5 eV around this guest, so its cell is no longer quite the one that other guests met."]}}, {"cell": 3, "took_the_site_of_a_host_atom": "Ti", "solution_energy_eV": {"r²SCAN": 1.78, "PBEsol": 1.77, "RPBE": 1.67}, "barrier_eV": {"r²SCAN": 2.18, "PBEsol": 2.22, "RPBE": 2.04}, "top_over_the_element_eV": {"r²SCAN": 3.96, "PBEsol": 4.0, "RPBE": 3.71}, "end_over_start_eV": {"r²SCAN": 0.09, "PBEsol": -0.05, "RPBE": 0.08}, "log10_of_the_hop's_rate_per_s": {"100 °C": {"r²SCAN": -16.5, "PBEsol": -17.1, "RPBE": -14.6, "spread": 2.5}, "400 °C": {"r²SCAN": -3.2, "PBEsol": -3.5, "RPBE": -2.1, "spread": 1.4}}, "in_r²SCAN": {"start's_distance_from_the_void_Å": 1.4, "at_the_start": {"neighbours": {"B": {"count": 6, "shortest_Å": 2.11, "mean_Å": 2.28}, "Ti": {"count": 8, "shortest_Å": 2.35, "mean_Å": 3.01}}, "charge_e": 0.34, "volume_Å³": 16.0, "moment_μB": 0.0, "atoms_near": "B 1.42 -1.10 -1.11; B -1.70 1.16 -0.81; B -0.26 1.56 -1.61; B -1.15 -1.33 1.42; B 1.74 -1.47 0.51; Ti 1.63 0.83 1.48; B 0.58 -1.66 1.75; Ti -0.08 -2.72 -0.34; Ti -2.71 0.12 0.85; Ti -1.36 -0.54 -2.50; B -2.23 -2.04 0.25; Ti -1.00 3.00 0.34; B 0.74 -1.95 -2.43; Ti -0.25 -0.15 3.29; B -0.48 2.24 2.43; Ti 1.94 2.42 -1.26; B -3.04 0.51 -1.51; Ti 1.68 0.06 -3.01; B 0.87 2.92 1.73"}, "host_atoms_displaced_over_1_Å_at_the_start": {"Ti": 1}, "rise_in_the_cell's_pressure_on_insertion_GPa": 3.76, "estimated_change_at_a_relaxed_volume_eV": {"solution_energy": -0.24, "barrier": -0.15}, "at_the_top": {"neighbours": {"B": {"count": 6, "shortest_Å": 2.03, "mean_Å": 2.31}, "Ti": {"count": 8, "shortest_Å": 2.41, "mean_Å": 3.08}}, "charge_e": null, "moment_μB": 0.0}, "moving_most_across_the_top": "the guest", "at_the_end": {"neighbours": {"B": {"count": 7, "shortest_Å": 2.15, "mean_Å": 2.34}, "Ti": {"count": 8, "shortest_Å": 2.4, "mean_Å": 2.97}}, "charge_e": 0.32, "volume_Å³": 15.7, "moment_μB": 0.0}, "jump_Å": 2.38, "neighbours_left_behind": 6, "other_atoms_that_moved_over_1_Å": ["Ti 1.6", "Ti 1.3"], "band": [[0.0, 0.0], [0.2, 0.16], [0.4, 0.59], [0.7, 1.11], [0.8, 1.42], [1.0, 1.78], [1.1, 1.88], [1.5, 2.12], [2.3, 0.42], [2.4, 0.06], [2.4, -0.09]], "other_bands'_tops_eV": ["2.12", "2.21", "2.63", "2.66 (unfinished)"], "moved_with_spin": false, "rise_in_the_cell's_pressure_from_start_to_top_GPa": 1.03}}, {"cell": 3, "took_the_site_of_a_host_atom": "B", "solution_energy_eV": {"r²SCAN": 0.18, "PBEsol": -0.04, "RPBE": 0.1}, "barrier_eV": {"r²SCAN": 3.49, "PBEsol": 3.22, "RPBE": 3.21}, "top_over_the_element_eV": {"r²SCAN": 3.67, "PBEsol": 3.19, "RPBE": 3.31}, "end_over_start_eV": {"r²SCAN": 3.18, "PBEsol": 3.05, "RPBE": 2.98}, "log10_of_the_hop's_rate_per_s": {"100 °C": {"r²SCAN": -34.2, "PBEsol": -30.6, "RPBE": -30.5, "spread": 3.7}, "400 °C": {"r²SCAN": -13.0, "PBEsol": -11.0, "RPBE": -10.9, "spread": 2.1}}, "in_r²SCAN": {"start's_distance_from_the_void_Å": 0.7, "at_the_start": {"neighbours": {"B": {"count": 10, "shortest_Å": 2.17, "mean_Å": 2.35}, "Ti": {"count": 7, "shortest_Å": 2.66, "mean_Å": 2.97}}, "charge_e": 0.84, "volume_Å³": 12.9, "moment_μB": 0.0}, "host_atoms_displaced_over_1_Å_at_the_start": {"B": 1}, "rise_in_the_cell's_pressure_on_insertion_GPa": 2.98, "estimated_change_at_a_relaxed_volume_eV": {"solution_energy": -0.15, "barrier": -0.02}, "at_the_top": {"neighbours": {"B": {"count": 9, "shortest_Å": 2.14, "mean_Å": 2.4}, "Ti": {"count": 6, "shortest_Å": 2.6, "mean_Å": 3.1}}, "charge_e": 0.74, "volume_Å³": 15.2, "moment_μB": 0.0}, "moving_most_across_the_top": "the guest", "at_the_end": {"neighbours": {"B": {"count": 9, "shortest_Å": 2.17, "mean_Å": 2.36}, "Ti": {"count": 5, "shortest_Å": 2.62, "mean_Å": 2.99}}, "charge_e": 0.69, "volume_Å³": 15.1, "moment_μB": 0.0}, "jump_Å": 2.19, "neighbours_left_behind": 10, "other_atoms_that_moved_over_1_Å": ["B 1.9", "Ti 1.5", "B 1.4"], "band": [[0.0, 0.0], [0.1, 0.63], [0.1, 0.77], [0.2], [0.3, 1.27], [0.4, 1.0], [0.4, 0.83], [0.8, 2.09], [1.6, 3.56], [2.1, 3.2], [2.2, 3.21]], "band's_warnings": ["neb_end_point"], "other_bands'_tops_eV": ["4.76 (unfinished)", "4.96 (unfinished)", "7.72 (unfinished)"], "moved_with_spin": false, "rise_in_the_cell's_pressure_from_start_to_top_GPa": 0.21}}], "run_times": ["a search for paths on the learned potential PET-MAD-S 1.6 (121 atoms): 4,558 s on 16 vCPUs (AMD EPYC).", "r²SCAN relaxations and elastic bands in our DFT code, for a guest in a void, 20 runs (121 atoms): 23 to 96 s each on one H100.", "searches for saddles and their ends with a learned potential, and not DFT, 10 runs (121 atoms): 56 to 169 s each on one shared H100.", "a search for paths on the learned potential PET-MAD-S 1.6, 3 runs (121 atoms): 1,058 to 1,401 s each on 4 vCPUs (AMD EPYC, Intel Xeon).", "searches for lower electronic states, and single points in r²SCAN, PBEsol and RPBE, in our DFT code, 10 runs (120 to 121 atoms): 21 to 77 s each on one H100.", "r²SCAN relaxation of an element's crystal in our DFT code (1 atoms): 9 s on 8 vCPUs (AMD EPYC).", "PBEsol relaxation of an element's crystal in our DFT code (1 atoms): 7 s on 8 vCPUs (AMD EPYC).", "RPBE relaxation of an element's crystal in our DFT code (1 atoms): 8 s on 8 vCPUs (AMD EPYC).", "searches for lower electronic states, and single points in r²SCAN, PBEsol and RPBE, in our DFT code, 2 runs (120 atoms): 23 to 28 s each on one H200."]}